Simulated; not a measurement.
{"formula": "Ba3Pd4Sn4", "space_group": "Immm", "property": "Mössbauer parameters", "of": {"nucleus": "119Sn"}, "method": {"name": "r²SCAN", "program": "dft", "known_error": "In our tests its isomer shifts missed 27 measured ones by 0.12 mm/s on average, and its splittings were typically a quarter off, and too large for tin(II)."}, "notes": ["The parameters are for atoms at rest. Velocities are for the γ ray of 23.87 keV. The splitting has the sign of eQVzz, for the excited level's tabulated quadrupole moment Q of −132 mb (Stone, IAEA, INDC(NDS)-0833, 2021). A site's number counts its element's sites in the structure's order.", "The isomer shift is against CaSnO₃ or SnO₂, from the density at the nucleus by a straight line that is fitted to the measured shifts of 27 sites. How well it ranks similar crystals hasn't been tested.", "Spin–orbit coupling is left out, which can move the gradients at and beside Sn. In our tests it moved some heavy elements' by next to nothing, and Bi's in Bi₂Se₃ by over half.", "Where the asymmetry is near 1, the signs and Vzz's axis say little."], "values": {"sites": {"Sn1": {"isomer_shift_mm_per_s": 2.02, "quadrupole_splitting_mm_per_s": 0.9, "Vzz_1e21_V_per_m2": -10.8, "asymmetry": 0.08, "Vzz_axis": "along c"}, "Sn2": {"isomer_shift_mm_per_s": 2.06, "quadrupole_splitting_mm_per_s": -0.59, "Vzz_1e21_V_per_m2": 6.27, "asymmetry": 0.96, "Vzz_axis": "along b"}}, "mean_isomer_shift_mm_per_s": 2.04}, "structure": {"cell": {"a": 4.694, "b": 4.78, "c": 27.048}, "sites": [["Ba", "2a", 0, 0, 0], ["Ba", "4j", 0.5, 0, 0.1457], ["Pd", "4i", 0, 0, 0.4494], ["Pd", "4j", 0.5, 0, 0.3012], ["Sn", "4i", 0, 0, 0.2496], ["Sn", "4j", 0.5, 0, 0.4009]], "relaxed_in": "r²SCAN", "starting_structure": "a calculated one from the Alexandria database"}, "ground_state": {"method": "r²SCAN", "program": "dft", "energy_above_hull_meV_per_atom": 92, "magnetic_order": "none"}, "notes_on_the_results": {"notes": ["By Löwdin's projections, Sn1's valence shell holds 1.43 s and 2.63 p electrons, of which the p orbital along the axis of Vzz holds 0.98 electrons, and the two across it 0.83 each on average; Sn2's valence shell holds 1.41 s and 2.79 p electrons, of which the p orbital along the axis of Vzz holds 0.92 electrons, and the two across it 0.94 each on average. These counts move charge from anions to cations, so they compare only between sites with like neighbours, and to about 0.03 electron. In our tests an imbalance of under 0.2 electron followed the gradient poorly. In a few test crystals an s electron was worth about +3.6 mm/s of shift, and a p electron −0.4."]}, "run_times": {"this_property": ["r²SCAN single point with electric field gradients (11 atoms, 675 k-points): 18 s on 16 vCPUs (AMD EPYC).", "r²SCAN single point with electric field gradients (11 atoms, 288 k-points): 66 s on 4 vCPUs (Intel Xeon).", "r²SCAN single point (11 atoms, 288 k-points): 91 s on 4 vCPUs (Intel Xeon).", "Together these used 15 vCPU-minutes."]}}